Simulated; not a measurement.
{"formula": "C19H15N3O3", "space_group": "P-1", "property": "relaxed structure and formation energy", "method": {"name": "r²SCAN+rVV10", "program": "dft", "known_error": "On molecular and organic crystals with hydrogen in our tests, none with a Hubbard U, it put 14 formation energies 0.1 eV per atom below their measured enthalpies, and made volumes 5% too small, on average. Its competing phases and elements may have used any of our builds. Put on one zero, their energies agreed within 0.13 meV per atom in nine of ten, but about one magnetic run in fifty ended in another state."}, "notes": ["The hull is built from a list of measured and predicted phases of these elements, in the same method. Most of those were relaxed by a learned potential and then loosely by DFT, which in a few left the potential's cell as it was.", "The formation energy leaves out zero-point energy, which matters with so much hydrogen, and in our tests those of compounds rich in N–H bonds lay 0.06 to 0.19 eV per atom below their measured enthalpies.", "The cohesive energy is relative to free atoms, and not to free molecules.", "An organic compound can lie far above the hull and still keep, since its bonds change only over high barriers.", "The groups are judged by their atoms' distances, and leave out bonds to metals.", "A label such as C1 counts that element's sites, in the structure's order.", "The formation energy is relative to graphite, H₂ molecules, O₂ molecules and N₂ molecules.", "Our list of phases has no other structure of this formula, so none was compared.", "In a crystal of molecules, the gap in r²SCAN+rVV10 was typically 35 to 45% narrower than by G₀W₀ in our tests."], "values": {"formation_energy_eV_per_atom": -0.052, "energy_above_hull_meV_per_atom": 302, "cohesive_energy_eV_per_atom": 5.16, "band_gap_eV": 2.45, "gap_is_direct": false, "least_direct_gap_eV": 2.51, "density_g_per_cm3": 1.48, "volume_Å3_per_atom": 9.33, "magnetic_order": "none", "covalent_groups_of_non_metals_per_formula_unit": {"C19H15N3O3": 1}, "dimensions_of_bonding": 0, "is_polar": false, "nearest_neighbours_Å": {"H–N": 1.02, "C–H": 1.08, "C–N": 1.15, "C–O": 1.23, "O–N": 1.23, "C–C": 1.35}, "neighbours": {"C1, C2, C4, C5, C6, C7, C8, C9, C11 and C14": "1 H at 1.08 to 1.09 Å and 2 C at 1.38 to 1.40 Å (C–C–C 120°)", "C3": "1 N at 1.15 Å and 1 C at 1.45 Å (N–C–C 177°)", "C10, C15 and C19": "3 C at 1.35 to 1.51 Å", "C12": "4 C at 1.45 to 1.59 Å", "C13": "2 H at 1.09 and 1.10 Å (108° apart) and 2 C at 1.50 and 1.54 Å (C–C–C 104°)", "C16": "1 O at 1.23 Å, 1 N at 1.33 Å (O–C–N 125°) and 1 C at 1.56 Å", "C17": "1 H at 1.09 Å and 3 C (2 at 1.51 and 1 at 1.59 Å)", "C18": "2 C at 1.35 and 1.51 Å and 1 N at 1.43 Å", "H1, H2, H3, H4, H5, H6, H7, H8, H10, H11, H12, H13 and H15": "1 C at 1.08 to 1.10 Å", "H9": "1 N at 1.02 Å, facing 1 N at 2.02 Å (N–H···N 172°)", "H14": "1 N at 1.02 Å, facing 1 O at 1.85 Å (N–H···O 166°)", "O1 and O2": "1 N at 1.23 Å", "O3": "1 C at 1.23 Å", "N1": "1 C at 1.15 Å", "N2": "2 O at 1.23 Å (124° apart) and 1 C at 1.43 Å", "N3": "2 H at 1.02 Å (118° apart) and 1 C at 1.33 Å"}, "lowest_mixture_of_other_formulas": [{"formula": "NH3·H2O", "space_group": "Pbca", "share_of_atoms": 0.525, "formation_energy_eV_per_atom": -0.675}, {"formula": "C", "share_of_atoms": 0.475}], "energy_above_that_mixture_meV_per_atom": 302}, "structure": {"cell": {"a": 7.016, "b": 7.405, "c": 15.069, "alpha": 102.03, "beta": 95.19, "gamma": 100.51}, "sites": [["C", "2i", -0.013, 0.111, 0.2202], ["C", "2i", 0.0198, 0.1139, 0.1308], ["C", "2i", 0.0888, 0.6623, 0.1154], ["C", "2i", 0.0977, 0.2495, 0.2924], ["C", "2i", 0.1604, 0.2561, 0.1137], ["C", "2i", 0.1872, 0.7377, 0.4811], ["C", "2i", 0.2016, 0.9269, 0.4791], ["C", "2i", 0.2375, 0.3927, 0.2752], ["C", "2i", 0.2707, 0.6906, 0.5582], ["C", "2i", 0.2681, 0.3986, 0.1857], ["C", "2i", 0.2942, 0.068, 0.554], ["C", "2i", 0.2953, 0.7262, 0.1489], ["C", "2i", 0.3281, 0.8583, 0.2447], ["C", "2i", 0.3668, 0.8313, 0.633], ["C", "2i", 0.3763, 0.0218, 0.6323], ["C", "2i", 0.3993, 0.8346, 0.0823], ["C", "2i", 0.4037, 0.5622, 0.1635], ["C", "2i", 0.4401, 0.3277, 0.7592], ["C", "2i", 0.479, 0.1644, 0.7125], ["H", "2i", 0.0667, 0.9941, 0.9255], ["H", "2i", 0.0732, 0.2475, 0.3623], ["H", "2i", 0.1238, 0.9994, 0.767], ["H", "2i", 0.1091, 0.6291, 0.4229], ["H", "2i", 0.1363, 0.964, 0.4192], ["H", "2i", 0.1849, 0.2598, 0.044], ["H", "2i", 0.2579, 0.5436, 0.561], ["H", "2i", 0.2134, 0.8132, 0.2848], ["H", "2i", 0.2507, 0.6352, 0.9688], ["H", "2i", 0.3224, 0.5011, 0.332], ["H", "2i", 0.3041, 0.2147, 0.552], ["H", "2i", 0.3261, 1.003, 0.2412], ["H", "2i", 0.4257, 0.7938, 0.6941], ["H", "2i", 0.4054, 0.8316, 0.948], ["H", "2i", 0.4669, 0.5103, 0.1019], ["O", "2i", 0.1253, 0.3042, 0.6924], ["O", "2i", 0.2806, 0.5696, 0.7822], ["O", "2i", 0.4811, 0.0176, 0.8852], ["N", "2i", 0.0761, 0.3807, 0.9117], ["N", "2i", 0.2714, 0.4045, 0.7428], ["N", "2i", 0.3538, 0.7553, 0.9933]], "relaxed_in": "r²SCAN+rVV10", "before_relaxation": {"source": "a measured one from the Crystallography Open Database", "space_group": "P-1", "cell": {"a": 7.266, "b": 7.55, "c": 15.542, "alpha": 102.36, "beta": 96.22, "gamma": 101.24}, "sites": [["C", "2i", 0.005, 0.13, 0.2161], ["C", "2i", 0.0394, 0.1269, 0.1309], ["C", "2i", 0.0995, 0.6686, 0.1158], ["C", "2i", 0.1074, 0.2715, 0.2853], ["C", "2i", 0.1746, 0.2666, 0.1143], ["C", "2i", 0.1839, 0.7574, 0.4795], ["C", "2i", 0.2114, 0.9428, 0.4823], ["C", "2i", 0.242, 0.4132, 0.2694], ["C", "2i", 0.2502, 0.701, 0.553], ["C", "2i", 0.2753, 0.4136, 0.1832], ["C", "2i", 0.3034, 0.0745, 0.5584], ["C", "2i", 0.3043, 0.7362, 0.1481], ["C", "2i", 0.3422, 0.8705, 0.2412], ["C", "2i", 0.3442, 0.8314, 0.6299], ["C", "2i", 0.3692, 0.0194, 0.6337], ["C", "2i", 0.3997, 0.8379, 0.0816], ["C", "2i", 0.4076, 0.5757, 0.1621], ["C", "2i", 0.4386, 0.3138, 0.762], ["C", "2i", 0.4722, 0.1556, 0.7158], ["H", "2i", 0.0286, 0.9699, 0.9161], ["H", "2i", 0.0863, 0.2725, 0.3433], ["H", "2i", 0.0873, 0.9633, 0.7731], ["H", "2i", 0.1204, 0.6696, 0.4281], ["H", "2i", 0.1677, 0.9807, 0.4322], ["H", "2i", 0.1981, 0.2618, 0.0563], ["H", "2i", 0.2321, 0.5747, 0.5511], ["H", "2i", 0.2413, 0.8388, 0.275], ["H", "2i", 0.26, 0.657, 0.979], ["H", "2i", 0.3106, 0.5087, 0.3168], ["H", "2i", 0.3214, 0.2004, 0.5594], ["H", "2i", 0.3526, 0.9981, 0.2365], ["H", "2i", 0.3905, 0.7923, 0.6791], ["H", "2i", 0.3982, 0.8077, 0.9569], ["H", "2i", 0.4637, 0.5317, 0.1093], ["O", "2i", 0.1286, 0.2866, 0.6992], ["O", "2i", 0.2893, 0.5552, 0.7788], ["O", "2i", 0.479, 0.0188, 0.889], ["N", "2i", 0.0597, 0.3785, 0.9096], ["N", "2i", 0.2742, 0.3897, 0.7442], ["N", "2i", 0.3465, 0.7583, 0.9959]]}}, "measured": ["Measured at 297 K: a = 7.266 Å, b = 7.550 Å, c = 15.542 Å, α = 102.36°, β = 96.22° and γ = 101.24° (Chen et al., The Journal of organic chemistry, 2019; COD 4036078). The relaxed volume is 7.5% smaller. In the measured cell, the relaxed fractional coordinates put every atom but H within 0.23 Å of its measured place, and every H within 0.40 Å. A measured place of H is often rough, above all where it was found with X-rays, which hardly see H and put it too near the atom that it is bonded to."], "notes_on_the_results": {"notes": ["DFT reaches this structure both by itself and after a learned potential has taken the relaxation's first steps. No distortion of lower symmetry was looked for, except any that an order of spins or orbitals brings, so the crystal may be unstable against one.", "Its volume ends 8% smaller than in the measured structure from which it began. The calculation leaves out thermal and zero-point expansion.", "The strongest bonds, judged by their lengths, form separate C₁₉H₁₅O₃N₃ groups, and the shortest contact between those is H–O at 1.85 Å. Between atoms other than H it is O–N at 2.86 Å.", "No moments survive from a start with parallel spins.", "The band gap is indirect, from the zone-boundary point k = (0.5, −0.5, 0.5) to the zone-boundary point k = (0, 0, 0.5). The least direct gap lies at the zone-boundary point k = (0, 0, 0.5). Here k is in the reciprocal axes of the conventional cell."]}, "run_times": {"relaxation_and_ground_state": ["The learned potential PET-MAD, first guess at the structure, which DFT may not use (80 atoms): 57 s on 4 vCPUs (AMD EPYC).", "r²SCAN+rVV10 single point, 2 runs (80 atoms, 18 k-points, spin-polarised): 12 to 40 s each on 16 vCPUs.", "r²SCAN+rVV10 relaxation, 4 runs (80 atoms): from 9 s (18 k-points, 2 steps) to 2.0 min (18 k-points, 15 steps) on 16 vCPUs, summing to 3.6 min.", "r²SCAN+rVV10 single point with band energies, 2 runs (80 atoms, 18 k-points): 27 s (bands at 29 k-points) and 99 s (bands at 74 k-points) on 16 vCPUs (Intel Xeon).", "Together these used 1.8 vCPU-hours."]}}